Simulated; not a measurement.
{"step": "Ta(NH2)(HI)* → Ta(NH2)* + HI*", "face": "ε-TaN(10-11)", "about": "Part of a network of reactions for the thermal atomic layer deposition of TaN on itself. The slab was cut from the crystal at rev-vdW-DF2's lattice (a = 5.210, c = 2.913 Å), and is 9.2 Å thick, with its lowest 58% of atoms held and N outermost. In rev-vdW-DF2 it had the lowest surface energy of 12 endings with the film's own formula, of 4 low-index faces that aren't polar, each in its smallest cell. In rev-vdW-DF2's tests of this slab with Cl, CO and an adatom, a finer k-mesh than the energies' moved an energy of adsorption by up to 0.02 eV (0.7%), a wider cell (where the site was the same) by 0.006 eV (0.3%), and more held layers by 0.03 eV (1.1%), where the percentages are of those energies' mean size. Vibrations are taken on a rigid slab, so by the reduced mass the stretch of a bond to one of its N, other than H's, can be a quarter or more too low. The film is taken to be this form of the crystal, though it may grow in another, or be amorphous.", "method": "Plane-wave PAW DFT in our DFT code. rev-vdW-DF2 made the structures and vibrations, from starts that learned potentials proposed, and r²SCAN+rVV10, optB88-vdW and RPBE are single points on those structures. optB88-vdW is close kin to rev-vdW-DF2, so their agreement shows little, and RPBE has no dispersion, so it binds large fragments too weakly. A star marks what is adsorbed. Each fragment is alone in its cell on a clean face, where a film that grows is crowded and rough. Energies are electronic, with no zero-point energy unless they say so. The slab is Ta48N48, with its lowest 56 atoms held, in a cell of 1.12 nm² by 27.5 Å, with a dipole correction. Its k-mesh is 2×2 shifted for structures and 3×3 shifted for energies, which are extrapolated from a Gaussian smearing of 0.2 eV. Each energy had a search for lower electronic states. rev-vdW-DF2's also tested for a magnet, and the other methods have spin only where it found one. Wavenumbers are with the slab held still, so by the reduced mass the stretch of a bond to one of its atoms is too low, by up to about half where that atom is much the lighter. Reactants and products are each at their lowest found, and apart, from runs that aren't among those timed here. Atoms count as bonded within 1.22 times the sum of their covalent radii plus 0.1 Å, and hollows of different stacking aren't told apart.", "search": "The learned potential PET-MAD began 18 scans and 40 guesses with the bonds half made, and refined the lowest, which it also tried at 24 other places. Another learned potential climbed from 32 copies of the lowest tops. DFT tried 3 of the lowest paths, and a lower one may exist. Moves between sites and conformers are taken to be faster than the step. One calculator jumped between all these structures, which is the likely cause of any warning on its trajectory's energy.", "known_errors": ["Against 15 barriers of small molecules on Ru, Rh, Ir and NiAl, derived from measurements (three are those of functionals that match molecular beams, one of them RPBE), the mean absolute error was 0.41 eV (46% of the mean size) in rev-vdW-DF2, 0.50 (55%) in r²SCAN+rVV10, 0.35 (39%) in optB88-vdW and 0.16 (18%) in RPBE. On average rev-vdW-DF2 put the 7 from the gas 0.56 eV (77%) too low, the 5 splittings on the surface 0.29 eV (31%) too low and the 3 recombinations 0.28 eV (22%) too high. In rev-vdW-DF2, 29 differences between them of over 0.2 eV (0.87 on average) were 58% off, and 86% had the right sign. So rev-vdW-DF2 missed our pass mark (0.2 eV and 25%, with differences under 50% off and 85% right in sign). RPBE met it. Trends between faces are barely tested. No measured case had a halogen, a precursor or a large ligand, or was on Mo or a silicide.", "In all 26 whole reactions that were checked against tabulated enthalpies (of metal halides, carbonyls and RuO₄), all four methods put the way from the gaseous precursor to the film too far uphill, by a mean 1.6 to 1.9 eV a molecule (47% to 57% of the mean size). Their spread doesn't show this error, and how it's shared among the steps is unknown.", "A random 162 steps were searched again on PET-MAD alone, about three times as hard and from another seed. In rev-vdW-DF2 its top was over 0.1 eV lower (about 14% of a typical barrier) in 24, and that much higher in 11. Only 10 of the lower ones were converged saddles that lead to the products, and those were at most 0.5 eV lower.", "As a test of the program alone, VASP made r²SCAN+rVV10 single points on the same structures for 1099 steps of smaller fragments without spin. Its barriers differed from our DFT code's by a mean 0.004 eV (0.6% of their mean size), and by at most 0.03."], "outcome": "The top is a saddle that was converged on DFT's forces, with a negative curvature along its mode. DFT relaxations from its two sides gave the structures before and after it. Those could stop at 0.05 eV/Å, so either may be a shelf and no true minimum.", "top_above_the_reactants_eV": {"rev-vdW-DF2": 0.36, "r²SCAN+rVV10": 0.35, "optB88-vdW": 0.32, "RPBE": 0.25, "range": "0.11 eV, 34% of their mean size (0.04 eV without RPBE)"}, "reaction_energy_eV": {"rev-vdW-DF2": -0.14, "r²SCAN+rVV10": -0.17, "optB88-vdW": -0.17, "RPBE": -0.08, "range": "0.09 eV, 64% of their mean size (0.03 eV without RPBE)", "signs": "agree"}, "rates": {"about": "By transition-state theory, at kT/h over the highest in free energy of the top and the two sides, with no tunnelling, diffusion or count of equivalent paths. Where two fragments meet, a constant is per site, and is to be multiplied by both coverages. The adsorbate's atoms vibrate harmonically on a rigid slab, with imaginary modes and those under 50 cm⁻¹ raised to that, which understates the entropy of what is loosely bound.", "°C": [200, 300, 400], "forward": {"rev-vdW-DF2_zero_point_change_to_the_top_eV": -0.06, "rev-vdW-DF2_prefactor_over_the_top_at_300_°C_per_s": "1.9e+13", "log10_rate_constant_per_s": {"rev-vdW-DF2": [10.0, 10.6, 11.1], "r²SCAN+rVV10": [10.1, 10.7, 11.2], "optB88-vdW": [10.4, 11.0, 11.4], "RPBE": [11.1, 11.6, 11.9], "range": [1.1, 1.0, 0.8], "range_without_RPBE": [0.4, 0.4, 0.3]}}, "backward": {"rev-vdW-DF2_zero_point_change_to_the_top_eV": -0.06, "rev-vdW-DF2_prefactor_over_the_top_at_300_°C_per_s": "1.9e+13", "log10_rate_constant_per_s": {"rev-vdW-DF2": [8.5, 9.4, 10.1], "r²SCAN+rVV10": [8.3, 9.3, 9.9], "optB88-vdW": [8.6, 9.5, 10.1], "RPBE": [10.4, 10.9, 11.3], "range": [2.1, 1.6, 1.4], "range_without_RPBE": [0.3, 0.2, 0.2]}}}, "in_rev-vdW-DF2": {"apart": {"Ta(NH2)(HI)*": "Ta to 2 N and 4 Ta; I to 1 Ta; N to 1 Ta", "Ta(NH2)*": "Ta to 2 N and 4 Ta; N to 1 Ta", "HI*": "I to 2 Ta"}, "along_the_path": {"before": {"eV_against_the_top_on_the_structures_mesh": -0.02, "parting_Ta1–I2_Å": 2.87, "bonded": "Ta to 2 N and 4 Ta; I to 1 Ta"}, "top": {"eV_against_the_top_on_the_structures_mesh": 0.0, "parting_Ta1–I2_Å": 3.12, "bonded": "Ta to 2 N and 4 Ta; I to 1 Ta"}, "after": {"eV_against_the_top_on_the_structures_mesh": -0.44, "parting_Ta1–I2_Å": 4.28, "bonded": "Ta to 2 N and 4 Ta; I to 2 Ta"}}, "at_the_top": {"bonds_to_the_slab_Å": {"Ta1–N(s)": [2.01, 2.11], "Ta1–Ta(s)": [2.88, 2.89, 3.09, 3.42], "I2–Ta(s)": [2.92]}, "own_bonds_Å": {"Ta1–I2": 3.12, "I2–H3": 1.78, "Ta1–N4": 2.0, "N4–H5": 1.02, "N4–H6": 1.02}, "bader_charge_e": 0.63, "bader_charges_e": {"Ta1": 1.39, "I2": -0.1, "H3": -0.13, "N4": -1.25, "H5": 0.36, "H6": 0.36}, "work_function_eV": {"clean": 4.28, "with_it": 3.71}, "d_band_centre_of_the_bonded_atoms_when_clean_eV": 0.95, "largest_move_of_a_slab_atom_Å": 0.19, "wavenumbers_cm-1": "22i 49 59 88 107 112 160 163 286 295 424 458 537 610 1340 1490 3400 3486", "structure_Å": "Ta1 0.00 0.00 1.04; I2 1.36 2.70 1.80; H3 0.12 3.41 2.85; N4 0.15 -0.48 2.98; H5 -0.56 -0.99 3.50; H6 0.95 -0.31 3.59; Ta(s) -1.71 0.25 -1.27; Ta(s) 0.29 -2.41 -0.86; Ta(s) 0.22 2.82 -0.89; N(s) 0.35 0.78 -0.89; Ta(s) 2.44 0.14 -0.49; N(s) -1.22 -1.33 0.16"}}, "run_times": ["a search for a fragment's poses with the learned potential PET-MAD (102 atoms): 711 s on 16 vCPUs (Intel Xeon).", "a search for a step's saddles with the learned potential PET-MAD (102 atoms): 1,728 s on 16 vCPUs (AMD EPYC).", "rev-vdW-DF2 search for a saddle and its ends in our DFT code, with the learned potential PET-MAD choosing the steps, 2 runs (102 atoms): 809 to 1,581 s each on 16 vCPUs (AMD EPYC).", "rev-vdW-DF2 relaxation of a slab in our DFT code (96 atoms): 72 s on 16 vCPUs (AMD EPYC).", "rev-vdW-DF2 single point on a slab in our DFT code, with a search for lower electronic states, 3 runs (96 to 102 atoms): 88 to 1,849 s each on 16 vCPUs (AMD EPYC, Intel Xeon).", "r²SCAN+rVV10 single point on a slab in our DFT code, with a search for lower electronic states, 2 runs (96 to 102 atoms): 279 to 280 s each on 16 vCPUs (AMD EPYC).", "optB88-vdW single point on a slab in our DFT code, with a search for lower electronic states, 2 runs (96 to 102 atoms): 127 to 139 s each on 16 vCPUs (Intel Xeon).", "RPBE single point on a slab in our DFT code, with a search for lower electronic states, 2 runs (96 to 102 atoms): 95 to 103 s each on 16 vCPUs (AMD EPYC, Intel Xeon).", "searches for saddles and their ends with a learned potential, and not DFT (102 atoms): 43 s on one shared H100.", "rev-vdW-DF2 force constants of an adsorbate by finite differences in our DFT code (102 atoms): 972 s on 16 vCPUs (AMD EPYC)."]}